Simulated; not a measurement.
{"material": "amorphous Si₄₀Hf₃₄Al₂₆ oxide", "family": "amorphous high-κ oxides", "design": {"base": "Hf", "second": "Al", "second_percent": 26, "third": "Si", "third_percent": 40, "fourth": null, "fourth_percent": 0, "nitrogen": 0}, "nominal_atomic_percent": {"Al": 9.06, "Hf": 11.85, "O": 65.16, "Si": 13.94}, "method": "One cell of this glass, which learned potentials quenched from the melt and DFT then relaxed. One cell's values scatter about the glass's. Springs kept the hot anions from pairing. So fast a quench leaves more disorder than a real glass has, and the composition may really crystallise or unmix. VASP then calculated the cells in r²SCAN+rVV10 at one k-point, without spin. A cell counts as relaxed if no force is over 0.15 eV/Å. A learned potential proposes how the ions follow a strain or a field, and directions in which it slides are pinned. That can leave one cell's modulus a fifth too high. The moduli are Voigt's averages, an upper bound. Neighbours are counted within 1.32 times the cation's usual distance to its three nearest anions, and their means are over the cations. The mean bond length averages each kind of bond's median. The formation energy is from the elements' crystals and molecules, whose runs had their own cutoff and k-meshes, with no correction. The electrons' responses are plain r²SCAN's. The spectrum is of independent electrons on a finer mesh, with the empty bands raised by HSE06's shift. Tauc's line is fitted where α is 30,000 to 200,000 per cm, and no gap is given where it ends well below the cells' lowest transitions. The index is at 633 nm, from ε∞ in a finite field, with that spectrum's dispersion.", "check_against_measurements": {"summary": "Against measurements on dense films and bulk glasses of oxides and oxynitrides, this method's mean error, and its root-mean-square error in a change, were: density 1% low and 5% (45 cases); Young's modulus 18% low and 21% (29 cases); index 1% high and 3% (34 cases); dielectric constant κ 3% low and 37% (76 cases); Tauc gap 13% low and 23% (31 cases, and 1 with no value). Over amorphous materials of all sorts, they were 1% high and 2% for 50 bond lengths, and 1% high and 13% for 53 coordination numbers. No formation energy or thermal conductivity was compared.", "properties": {"density": {"bar": "met", "least_change_taken_as_resolved": "12%"}, "Young's modulus": {"bar": "missed, with an error in a change of 21% (23% among films), against a bar of 11% and 64% for predicting no change", "least_change_taken_as_resolved": "26%"}, "refractive index": {"bar": "missed, with an error in a change of 4.1% among films, against a bar of 3.5% and 19% for predicting no change", "least_change_taken_as_resolved": "7%"}, "dielectric constant κ": {"bar": "missed, with an error in a change of 37% (45% among films), against a bar of 15% and 90% for predicting no change", "least_change_taken_as_resolved": "57%"}, "Tauc gap": {"bar": "missed, with an error in a change of 23%, against a bar of 9% and 39% for predicting no change", "least_change_taken_as_resolved": "26%"}, "mean bond length": {"bar": "missed, with an error in a change of 2.7% among films, against a bar of 2% and 22% for predicting no change", "least_change_taken_as_resolved": "4%"}, "mean coordination number": {"bar": "missed, with an error in a change of 13% (15% among films), against a bar of 10% and 69% for predicting no change", "least_change_taken_as_resolved": "17%"}}}, "atoms_in_the_cell": {"Al": 10, "Hf": 12, "O": 67, "Si": 14}, "density_g_per_cm3": 4.86, "youngs_modulus_gpa": 96.11, "mean_coordination": 4.611, "mean_bond_length_angstrom": 1.849, "formation_energy_ev_per_atom": -3.257, "static_dielectric_constant": 8.37, "refractive_index": 1.73, "tauc_gap_ev": 6.075, "bulk_modulus_gpa": 76.271, "shear_modulus_gpa": 37.253, "electronic_dielectric_constant": 2.936, "hse06_gap_between_levels_at_gamma_ev": 5.676, "failures": [], "structure_from_the_learned_potential": {"cubic_cell_side_angstrom": 11.003, "positions_angstrom": {"Al": [[7.086, 5.121, 6.348], [3.792, 7.294, 3.951], [0.258, 9.963, 0.241], [6.79, 6.667, 10.601], [0.03, 3.533, 8.485], [2.137, 9.135, 8.588], [9.637, 4.454, 4.488], [10.31, 7.393, 1.693], [1.887, 5.069, 4.427], [8.715, 2.314, 3.223]], "Hf": [[8.663, 0.805, 0.241], [7.951, 3.466, 9.393], [9.869, 4.208, 0.836], [2.768, 0.28, 2.466], [1.424, 0.085, 5.753], [0.259, 7.417, 5.359], [6.001, 1.801, 5.785], [5.298, 4.089, 0.405], [7.69, 10.848, 8.118], [5.21, 7.655, 7.647], [8.537, 7.964, 7.487], [6.306, 9.476, 2.178]], "O": [[1.678, 10.701, 7.992], [2.956, 4.325, 5.556], [2.548, 1.522, 6.622], [2.124, 6.883, 4.584], [2.612, 2.083, 1.94], [7.491, 10.841, 1.584], [5.669, 10.882, 5.386], [8.388, 7.475, 9.597], [0.733, 3.674, 0.905], [8.323, 5.211, 5.195], [7.993, 1.211, 6.449], [4.114, 8.889, 6.322], [10.461, 0.348, 10.715], [8.017, 10.079, 10.117], [3.768, 9.326, 9.211], [0.935, 4.888, 7.866], [9.257, 9.773, 7.792], [10.649, 0.767, 6.219], [9.763, 1.228, 2.286], [9.746, 2.947, 7.441], [4.847, 8.842, 0.637], [0.151, 5.264, 4.791], [0.95, 9.164, 5.637], [7.092, 1.787, 3.717], [5.338, 0.143, 10.251], [7.105, 4.923, 10.598], [4.865, 8.824, 3.823], [9.871, 4.042, 9.764], [1.877, 7.539, 7.906], [3.522, 7.28, 2.259], [9.283, 3.931, 2.817], [7.297, 8.071, 0.75], [4.696, 2.094, 4.278], [9.447, 6.074, 1.095], [9.825, 8.812, 0.601], [2.202, 4.534, 2.849], [5.753, 1.188, 7.789], [1.229, 8.925, 10.182], [6.924, 6.821, 6.859], [3.467, 1.462, 9.142], [5.644, 2.873, 1.85], [0.995, 0.786, 3.82], [0.747, 10.365, 1.909], [5.683, 2.798, 9.877], [3.04, 7.059, 10.699], [10.192, 7.751, 3.409], [3.14, 10.598, 4.466], [4.998, 0.278, 2.439], [0.534, 6.458, 9.872], [10.479, 6.976, 7.323], [0.971, 7.417, 1.307], [9.476, 2.641, 4.842], [9.755, 10.248, 3.835], [6.755, 9.156, 7.682], [5.685, 3.974, 5.914], [4.775, 6.045, 4.613], [7.606, 8.724, 3.45], [5.371, 6.183, 0.788], [4.419, 5.892, 7.181], [8.04, 1.438, 9.371], [7.434, 4.281, 7.799], [9.213, 8.249, 5.546], [3.353, 4.124, 0.488], [8.407, 2.766, 0.589], [1.05, 2.206, 8.825], [3.013, 10.574, 0.566], [5.631, 7.247, 9.472]], "Si": [[2.171, 1.308, 8.18], [9.511, 1.867, 6.297], [10.768, 0.158, 2.978], [4.362, 5.024, 5.813], [9.065, 8.798, 4.047], [2.212, 3.632, 1.548], [1.465, 7.368, 10.814], [0.745, 6.411, 8.247], [5.579, 1.745, 2.986], [4.487, 9.838, 5.078], [4.189, 10.023, 10.605], [4.167, 7.272, 0.838], [8.425, 8.657, 10.723], [5.06, 1.431, 9.242]]}}, "structure_relaxed_by_dft": {"cubic_cell_side_angstrom": 10.982, "positions_angstrom": {"Al": [[7.044, 5.123, 6.332], [3.784, 7.267, 3.929], [0.299, 9.952, 0.239], [6.81, 6.645, 10.602], [0.008, 3.524, 8.458], [2.141, 9.108, 8.537], [9.603, 4.455, 4.471], [10.309, 7.393, 1.697], [1.87, 5.06, 4.427], [8.693, 2.318, 3.185]], "Hf": [[8.666, 0.796, 0.239], [7.927, 3.452, 9.364], [9.842, 4.225, 0.819], [2.761, 0.277, 2.456], [1.438, 0.094, 5.74], [0.262, 7.401, 5.365], [5.98, 1.803, 5.775], [5.306, 4.093, 0.404], [7.659, 10.827, 8.103], [5.185, 7.651, 7.665], [8.506, 7.944, 7.476], [6.298, 9.451, 2.179]], "O": [[1.687, 10.684, 7.976], [2.917, 4.31, 5.573], [2.573, 1.522, 6.619], [2.125, 6.874, 4.58], [2.602, 2.074, 1.9], [7.482, 10.814, 1.577], [5.656, 10.858, 5.381], [8.385, 7.457, 9.587], [0.729, 3.696, 0.892], [8.281, 5.197, 5.178], [7.968, 1.206, 6.427], [4.076, 8.894, 6.347], [10.473, 0.355, 10.693], [8.019, 10.055, 10.091], [3.772, 9.287, 9.178], [0.925, 4.865, 7.833], [9.227, 9.76, 7.749], [10.637, 0.782, 6.199], [9.754, 1.223, 2.275], [9.698, 2.948, 7.42], [4.849, 8.82, 0.625], [0.137, 5.264, 4.786], [0.951, 9.154, 5.649], [7.081, 1.782, 3.704], [5.337, 0.133, 10.223], [7.13, 4.906, 10.6], [4.855, 8.79, 3.836], [9.841, 4.052, 9.732], [1.857, 7.513, 7.865], [3.515, 7.274, 2.241], [9.266, 3.939, 2.797], [7.295, 8.064, 0.764], [4.676, 2.09, 4.262], [9.424, 6.092, 1.094], [9.829, 8.81, 0.608], [2.201, 4.518, 2.856], [5.731, 1.189, 7.775], [1.236, 8.898, 10.14], [6.892, 6.824, 6.837], [3.45, 1.467, 9.154], [5.636, 2.855, 1.83], [1.007, 0.804, 3.813], [0.757, 10.327, 1.922], [5.677, 2.798, 9.862], [3.048, 7.034, 10.66], [10.198, 7.756, 3.409], [3.129, 10.57, 4.449], [4.987, 0.265, 2.433], [0.535, 6.431, 9.855], [10.433, 6.953, 7.327], [0.989, 7.406, 1.304], [9.448, 2.64, 4.812], [9.748, 10.238, 3.852], [6.719, 9.133, 7.695], [5.654, 3.955, 5.912], [4.75, 6.005, 4.595], [7.596, 8.717, 3.46], [5.387, 6.169, 0.811], [4.4, 5.885, 7.175], [8.024, 1.429, 9.354], [7.382, 4.288, 7.787], [9.196, 8.214, 5.544], [3.363, 4.141, 0.492], [8.403, 2.753, 0.593], [1.025, 2.197, 8.803], [2.995, 10.536, 0.552], [5.637, 7.208, 9.478]], "Si": [[2.167, 1.312, 8.174], [9.482, 1.866, 6.266], [10.758, 0.162, 2.981], [4.33, 5.003, 5.813], [9.056, 8.784, 4.053], [2.211, 3.634, 1.537], [1.474, 7.349, 10.785], [0.731, 6.384, 8.229], [5.569, 1.736, 2.975], [4.471, 9.813, 5.083], [4.184, 9.992, 10.578], [4.174, 7.25, 0.823], [8.428, 8.641, 10.713], [5.045, 1.432, 9.232]]}}, "run_times": ["melt and quench on the learned potential PET-MAD-S 1.6 (with VASP's single points, to correct its pressure), 6 runs (98 to 103 atoms): 6,500 to 10,421 s each on 4 vCPUs (AMD EPYC).", "r²SCAN+rVV10 relaxation in VASP, 6 runs (98 to 103 atoms): 307 to 610 s each on 16 vCPUs (AMD EPYC, Intel Xeon).", "r²SCAN response to a field in VASP, 4 runs (98 to 103 atoms): 686 to 1,679 s each on 16 vCPUs (AMD EPYC, Intel Xeon).", "r²SCAN+rVV10 force constants in VASP, 4 runs (98 to 103 atoms): 458 to 1,043 s each on 16 vCPUs (AMD EPYC, Intel Xeon).", "r²SCAN+rVV10 elastic constants in VASP, 5 runs (98 to 103 atoms): 660 to 1,225 s each on 16 vCPUs (AMD EPYC, Intel Xeon).", "HSE06 levels in VASP, 4 runs (98 to 103 atoms): 114 to 229 s each on 16 vCPUs (AMD EPYC, Intel Xeon).", "r²SCAN optical spectrum in VASP, 4 runs (98 to 103 atoms): 361 to 1,085 s each on 16 vCPUs (AMD EPYC, Intel Xeon).", "r²SCAN+rVV10 elastic constants in VASP, with no result: 1,085 s on 16 vCPUs (Intel Xeon)."]}